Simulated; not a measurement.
{"formula": "NdGa", "space_group": "Cmcm", "property": "magnetic ground state among collinear orders", "method": {"name": "r²SCAN", "program": "our DFT code", "known_error": "On metals with no moment on V to Ni or in an f shell in our tests, it told rightly whether a magnet has a net moment or is an antiferromagnet in 4 of 7, gave moments to 7 of 18 that have no magnetic order, and made weak magnets' moments several times too large. Its competing phases and elements may have used one too. Put on one zero, their energies agreed within 0.13 meV per atom in nine of ten, but about one magnetic run in fifty ended in another state."}, "notes": ["The moments are spins alone, and a site's is that within a sphere whose radius is about 0.4 of its atom's shortest bond.", "The polarisation is averaged over about 0.1 eV.", "Nd is calculated as trivalent, with its 4f electrons held in the core, so their moment and levels are left out. Its PAW file is pslibrary's, regenerated with an added f projector that was set by agreement with VASP."], "caution": "Some of these results are doubtful; see the notes after them.", "structure": {"cell": {"a": 4.476, "b": 11.261, "c": 4.186}, "sites": [["Nd", "4c", 0, 0.1401, 0.25], ["Ga", "4c", 0, 0.4302, 0.25]], "relaxed_in": "r²SCAN", "starting_structure": "a measured one from the Crystallography Open Database"}, "values": {"magnetic_order_without_4f_moments": "ferromagnetic", "kind_of_order_is_decided_in_this_method": true, "net_moment_without_4f_moments_μB_per_formula_unit": 0.28, "magnetisation_without_4f_moments_T": 0.063, "site_moments_without_4f_moments_μB": {"Nd": 0.1}, "spin_polarisation_at_fermi_level_percent_without_4f_moments": 40, "list_of_orders": [{"order": "parallel spins", "energy_meV_per_magnetic_atom": 0}, {"order": "no moments", "energy_meV_per_magnetic_atom": 8.0}]}, "measured": ["The measured magnetic order is ferromagnetic, by magnetisation, at low temperature (Zheng et al., AIP Advances, 2018). The calculation holds the 4f electrons of Nd in the core, and so leaves out their moments.", "A real order can be non-collinear, or repeat over a longer distance than any of the few arrangements that are calculated."], "ground_state": {"method": "r²SCAN", "program": "our DFT code", "energy_above_hull_meV_per_atom": 0}, "notes_on_the_results": {"notes": ["By their coarse meshes of k-points, the list's energies can be several meV off.", "Its only moments lie outside the 4f shells of Nd. The real crystal's order would be set by the 4f moments, which are left out.", "DFT often gives a metal weak moments, outside its 4f shells, that the real one lacks, so this one's may not be real.", "This is the lowest state found from seven collinear starts. The list's distances and energies, per Nd, are from rougher runs with fewer k-points, on the structure relaxed from parallel spins. With the two compared states relaxed and with the full k-points, the best other state lies 5.9 meV per Nd higher."]}}